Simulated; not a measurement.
{"formula": "LaFeB", "space_group": "P4/nmm", "property": "relaxed structure and formation energy", "method": {"name": "r²SCAN+rVV10", "program": "dft", "known_error": "On layered crystals in our tests, it missed measured formation enthalpies by 0.08 eV per atom and volumes by 1.9% on average. Its competing phases and elements may have used any of our builds. Put on one zero, their energies agreed within 0.13 meV per atom in nine of ten, but about one magnetic run in fifty ended in another state."}, "notes": ["A learned potential took the relaxation's first steps, and DFT finished it. No distortion of lower symmetry was looked for, except any that an order of spins or orbitals brings, so the crystal may be unstable against one.", "The hull is built from a list of measured and predicted phases of these elements, in the same method. Most of those were relaxed by a learned potential and then loosely by DFT, which in a few left the potential's cell as it was.", "In our tests the cohesive energies of 22 transition metals missed by 0.4 eV per atom on average, and a compound carries its elements' errors in proportion.", "The states at the Fermi level are averaged over about 0.1 eV.", "Our list of phases has no other structure of this formula, so none was compared.", "r²SCAN puts the magnetic metals Cr, Fe and Co too low in energy beside many of their compounds, so one that has been made can seem unstable, most of all where that element is among its competing phases. In our tests, the formation energies of CoSb, Co₂P, Zr₂Co, HfCo₂, FeGe, FeSi and Cr₃Si lay about 0.1 to 0.2 eV per atom above measured ones, but those of Pt's alloys with Cr or Fe (CrPt₃, FePt, FePt₃ and Fe₃Pt) lay about as far below.", "r²SCAN+rVV10 can give a metal moments that are too large, or that the real one lacks, and can choose the wrong order."], "caution": "Some of these results are doubtful; see the notes after them.", "structure": {"origin_choice": 2, "cell": {"a": 3.445, "c": 9.234}, "sites": [["La", "2c", 0.25, 0.25, 0.2915], ["Fe", "2a", 0.75, 0.25, 0], ["B", "2c", 0.25, 0.25, 0.8714]], "relaxed_in": "r²SCAN+rVV10", "before_relaxation": {"source": "a calculated one, made by putting other elements into a structure from the Materials Project or the Crystallography Open Database and relaxing it with the learned potential PET-OMat", "space_group": "P4/nmm", "origin_choice": 2, "cell": {"a": 3.731, "c": 8.259}, "sites": [["La", "2c", 0.25, 0.25, 0.2728], ["Fe", "2a", 0.75, 0.25, 0], ["B", "2c", 0.25, 0.25, 0.907]]}}, "values": {"formation_energy_eV_per_atom": -0.224, "energy_above_hull_meV_per_atom": 42, "cohesive_energy_eV_per_atom": 5.38, "band_gap_eV": 0.0, "states_at_fermi_level_per_eV_per_atom": 0.33, "unenhanced_sommerfeld_coefficient_mJ_per_K2_per_mol_of_atoms": 0.77, "density_g_per_cm3": 6.23, "volume_Å3_per_atom": 18.27, "magnetic_order": "antiferromagnetic", "kind_of_order_is_decided_in_this_method": true, "net_moment_μB_per_formula_unit": 0.0, "dimensions_of_bonding": 2, "is_polar": false, "nearest_neighbours_Å": {"Fe–B": 2.09, "La–B": 2.86}, "neighbours": {"La": "4 B at 2.86 Å, 4 Fe at 3.20 Å and 4 La at 3.45 Å", "Fe": "4 B at 2.09 Å, 4 Fe at 2.44 Å and 4 La at 3.20 Å [FeB₄ tetrahedron]", "B": "4 Fe at 2.09 Å and 4 La at 2.86 Å [BFe₄La₄ square antiprism]"}, "lowest_mixture_of_other_formulas": [{"formula": "LaB4", "space_group": "P4/mbm", "share_of_atoms": 0.417, "formation_energy_eV_per_atom": -0.637, "structure_is_from": "the Materials Project"}, {"formula": "Fe", "share_of_atoms": 0.333}, {"formula": "La", "share_of_atoms": 0.25}], "energy_above_that_mixture_meV_per_atom": 42}, "notes_on_the_results": {"notes": ["The crystal's relaxation moved far from the starting structure.", "The strongest bonds, judged by their lengths, form layers, and the shortest contact between those is La–La at 4.56 Å.", "The formation energy is relative to double hcp La, ferromagnetic bcc Fe and α-rhombohedral B."]}, "run_times": {"relaxation_and_ground_state": ["r²SCAN+rVV10 single point, 22 runs: from 5 s (6 atoms, 384 k-points, light settings) to 51 s (12 atoms, 256 k-points, spin-polarised, light settings) on 4 vCPUs, summing to 7.0 min.", "r²SCAN+rVV10 single point, 9 runs (spin-polarised, light settings): from 6 s (12 atoms, 256 k-points) to 32 s (24 atoms, 128 k-points) on 16 vCPUs, summing to 2.3 min.", "r²SCAN+rVV10 relaxation, 2 runs (spin-polarised): 45 s (24 atoms, 80 k-points, 8 steps) and 56 s (6 atoms, 300 k-points, 12 steps) on 16 vCPUs (AMD EPYC).", "r²SCAN+rVV10 relaxation, 2 runs (spin-polarised): 16 s (6 atoms, 324 k-points, 3 steps) and 90 s (12 atoms, 162 k-points, 5 steps) on 4 vCPUs (Intel Xeon).", "r²SCAN+rVV10 single point with band energies (12 atoms, 392 k-points, bands at 130 k-points, spin-polarised): 38 s on 16 vCPUs (Intel Xeon).", "Together these used 1.8 vCPU-hours."]}}